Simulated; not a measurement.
{"series": "A radical breaks one of a surface atom's bonds (the etchant: OH; the atom's end groups: (OH); the atom's bonds to the solid: 3; the atom that the radical attacks: the reacting one; the kind of bond: one to the solid)", "what_changes": "the surface and its site, and where an atom has unlike bonds the one that breaks", "about": "These values are gathered from the members' own records, and the series may have further members that aren't given here. A pair of members is compared in the methods that have both. The methods disagree on it if two put it in opposite orders, each by more than any stated margin, and it's otherwise too close to tell if one is within that margin. Signs are counted likewise. A percentage is null where the mean size is within the margin. Agreement between methods doesn't show that they're right.", "quantities": [{"quantity": "the reaction energy, in eV", "methods_and_checks": [{"for": ["Si(100)-(2×1), with one H on each dimer atom; site 1; (*Si)₂(*SiH)Si(OH); bond to *Si (a back bond)", "Si(100)-(2×1), with one H on each dimer atom; site 1; (*Si)₂(*SiH)Si(OH); bond to *SiH (a dimer bond)", "Si(110), with one H on each top Si atom; site 1; (*Si)(*SiH)₂Si(OH); bond to *Si (a back bond)", "Si(111), with one H on each top Si atom; site 1; (*Si)₃Si(OH); bond to *Si (a back bond)"], "about": "Plane-wave PAW DFT on slabs in the DFT code, with no zero-point terms. A learned potential proposed the structures, r²SCAN+rVV10 converged them, and any other method is a single point on those. For five abstractions of H from silanes and germane by H or Br atoms in the gas, whose measured activation energies are 0.03 to 0.22 eV, r²SCAN+rVV10 and HSE06-D3(BJ) gave no barrier, and CCSD(T) on r²SCAN+rVV10's paths was 67% too low, so all missed our mark. The highest step of one atom's removal didn't predict the measured activation energies of eight whole etches of Si and SiO₂, and missed our mark. Three of those, all by halogens or their atoms, had a stage for which no path to a stable product was found, and the other five were off by 0.8 eV on average (about 80%). RPBE has no dispersion term, so can put a state that dispersion binds, as it does a large adsorbed molecule, far too high. The methods' agreement is therefore also counted without it."}, {"for": ["Si(110), with one H on each top Si atom; site 1; (*Si)(*SiH)₂Si(OH); bond to *SiH (a chain bond)"], "about": "Plane-wave PAW DFT on slabs in the DFT code, with no zero-point terms. A learned potential proposed the structures, r²SCAN+rVV10 converged them, and any other method is a single point on those. For five abstractions of H from silanes and germane by H or Br atoms in the gas, whose measured activation energies are 0.03 to 0.22 eV, r²SCAN+rVV10 and HSE06-D3(BJ) gave no barrier, and CCSD(T) on r²SCAN+rVV10's paths was 67% too low, so all missed our mark. The highest step of one atom's removal didn't predict the measured activation energies of eight whole etches of Si and SiO₂, and missed our mark. Three of those, all by halogens or their atoms, had a stage for which no path to a stable product was found, and the other five were off by 0.8 eV on average (about 80%). RPBE has no dispersion term, so can put a state that dispersion binds, as it does a large adsorbed molecule, far too high. The methods' agreement is therefore also counted without it. A value “on a cluster” is a hybrid's on the slab, corrected to the named method on a cluster that is cut from it, and so isn't independent of that hybrid's."}], "members": [{"member": "Si(100)-(2×1), with one H on each dimer atom; site 1; (*Si)₂(*SiH)Si(OH); bond to *Si (a back bond)", "note": "Its own record lists a doubt. It's to the lowest product found. The first search's product gives -2.38 eV in r²SCAN+rVV10.", "r²SCAN+rVV10": -2.53, "HSE06-D3(BJ)": -2.43, "rev-vdW-DF2": -2.61, "RPBE": -2.08}, {"member": "Si(100)-(2×1), with one H on each dimer atom; site 1; (*Si)₂(*SiH)Si(OH); bond to *SiH (a dimer bond)", "note": "Its own record lists a doubt. One of its states has partly filled levels, and so no true spin state. It ends as Si49–O82–Si52, with the radical bridging the two atoms whose bond has parted.", "r²SCAN+rVV10": -2.84, "HSE06-D3(BJ)": -2.7, "rev-vdW-DF2": -2.95, "RPBE": -2.23}, {"member": "Si(110), with one H on each top Si atom; site 1; (*Si)(*SiH)₂Si(OH); bond to *Si (a back bond)", "note": "Its own record lists a doubt. A search for the etchant's first reaction there has a record of its own.", "r²SCAN+rVV10": -2.52, "HSE06-D3(BJ)": -2.41, "rev-vdW-DF2": -2.6, "RPBE": -2.18}, {"member": "Si(110), with one H on each top Si atom; site 1; (*Si)(*SiH)₂Si(OH); bond to *SiH (a chain bond)", "note": "Its own record lists a doubt.", "r²SCAN+rVV10": -2.11, "CCSD(T) on a cluster": -1.9, "HSE06-D3(BJ)": -1.94, "rev-vdW-DF2": -2.18, "RPBE": -1.52, "ωB97M-V on a cluster": -2.0}, {"member": "Si(111), with one H on each top Si atom; site 1; (*Si)₃Si(OH); bond to *Si (a back bond)", "note": "Its own record lists a doubt. One of its states has partly filled levels, and so no true spin state. It's to the lowest product found. The first search's product gives -2.00 eV in r²SCAN+rVV10.", "r²SCAN+rVV10": -2.34, "HSE06-D3(BJ)": -2.22, "rev-vdW-DF2": -2.44, "RPBE": -1.84}], "agreement": {"margin": 0.03, "all methods but RPBE and CCSD(T) on a cluster and ωB97M-V on a cluster": {"on_each_member's_sign": {"agree": 5, "disagree": 0}, "on_each_pair's_order": {"agree": 9, "disagree": 0, "too_close_to_tell": 1}}, "all methods": {"on_each_member's_sign": {"agree": 5, "disagree": 0}, "on_each_pair's_order": {"agree": 9, "disagree": 0, "too_close_to_tell": 1}}, "HSE06-D3(BJ) against r²SCAN+rVV10": {"on_each_member's_sign": {"agree": 5, "disagree": 0}, "on_each_pair's_order": {"agree": 9, "disagree": 0, "too_close_to_tell": 1}, "mean_difference": 0.128, "mean_absolute_difference_as_percent_of_the_mean_size": 5.2, "mean_absolute_difference_in_changes_between_members_as_percent_of_their_mean_size": 10.3}, "rev-vdW-DF2 against r²SCAN+rVV10": {"on_each_member's_sign": {"agree": 5, "disagree": 0}, "on_each_pair's_order": {"agree": 9, "disagree": 0, "too_close_to_tell": 1}, "mean_difference": -0.088, "mean_absolute_difference_as_percent_of_the_mean_size": 3.6, "mean_absolute_difference_in_changes_between_members_as_percent_of_their_mean_size": 6.1}, "RPBE against r²SCAN+rVV10": {"on_each_member's_sign": {"agree": 5, "disagree": 0}, "on_each_pair's_order": {"agree": 9, "disagree": 0, "too_close_to_tell": 1}, "mean_difference": 0.498, "mean_absolute_difference_as_percent_of_the_mean_size": 20.2, "mean_absolute_difference_in_changes_between_members_as_percent_of_their_mean_size": 41.2}}}]}